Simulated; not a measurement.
{"defect": "a vacancy of O", "passivant": "H and Cl", "place": "0.9 Å into the amorphous SiO₂ from interface 1, the Si face, (0001), of 4H-SiC under nitrided SiO₂", "stack": "nitrided SiO₂ on the polar faces of 4H-SiC", "series": ["the passivants of one O vacancy (at O268, a vacancy of O) in a stack of nitrided SiO₂ on the polar faces of 4H-SiC, by the passivant"], "model": "The clean cell has 283 atoms and is 11.1 × 11.1 Å in the plane. It repeats 15 Å of 4H-SiC and 12 Å of amorphous SiO₂, with no vacuum. In the plane the 4H-SiC has r²SCAN's lattice constant (a = 3.078 Å). The film is one small, fully bonded network of about 2.3 g/cm³, which stands in for the glass. It has five N atoms near interface 1, but its band edges and permittivity are taken as the pure oxide's. Interface 1 has six Si–O and five Si–N bonds to the film, with one C adatom on three Si. Interface 2 has three C–Si and three C–O bonds to the film, with eight threefold N atoms in place of C. The cell is one of 48 networks that were annealed by switching bonds under a model of springs, with three H atoms on chosen sorts of site. The learned potential PET-MAD relaxed the lowest, and r²SCAN chose among eight for a low energy, a clean gap, a small field in the channel and a usual density. The cell was aged until 47 anneals and pushes with PET-MAD proposed nothing that r²SCAN put 0.01 eV lower. r²SCAN then relaxed its atoms and its period. A real interface has many local structures, and this is only one.", "method": "Plane-wave PAW DFT in our DFT code, with waves that fade out about a cutoff of 510 eV and end at 561, the one k-point (¼, ¼, ¼) and 0.01 eV of Gaussian smearing. The meta-GGA r²SCAN and the screened hybrid HSE06 each relaxed all the atoms, at a fixed lattice. The learned potential PET-MAD, which knows no charge, relaxed 48 starts of the bare defect and 54 with the passivant, and proposed their forms. Rough neutral single points, and then the relaxed states' orbitals, suggested which charges could be stable with the Fermi level between about -1.6 and 4.7 eV on HSE06's scale below. No charge past ±4 was tried, nor past ±2 in a cell that differs from the clean one only by an O atom or an added H. r²SCAN relaxed the likeliest forms, and any that were built by rule, with the charge +2, +1 or 0 when bare and +2, +1 or 0 with the passivant. In each charge that the bare defect or the passivated one held, it also relaxed any new form among the lowest two that another learned potential found from those forms and 32 or more distortions. For the bare and the passivated defect that search had two rounds, whose starts and forms are counted together, repeats included. The second had more and other distortions, and handed up to twice as many forms to r²SCAN. HSE06 relaxed the lowest of them, and further starts. Each charge's lowest state was then solved again with a free spin and a search for lower electronic states. A charge counts only if it stays at the defect, and its periodic images are removed by this study's own solution of Komsa and Pasquarello's model for layered dielectrics. The single points are only of the charges that HSE06 holds. So small a cell can't show a shallow level. A layer's band edges are calculated apart, in the same functional on a k-mesh, and lined up by the potential at its inner atoms. They are the bulk material's, and lack a thin layer's confinement, though a monolayer's are those of the lone sheet. A crystal's have r²SCAN's shift from spin–orbit coupling, which nothing else has, and a glass's lie in the tails of its bands. No energy has vibrations or temperature.", "known_errors": "Against 10 measured activation energies of H₂'s reaction with dangling bonds and of the H's loss, with zero-point terms, HSE06 was 0.35 eV off on average (16% of their size). That missed our marks, but beat predicting no change between like cases. The others' mean misses were: HISS 0.36 eV (17%), r²SCAN 0.39 eV (18%). At the Si and Ge of a channel, its barriers counted from H₂ in the gas were on average 0.33 eV too low (21%), and its energies to free an H atom 0.48 eV too high (18%). Some of the measured barriers count from H₂ dissolved in the oxide, which could move that first error by 0.1 eV (6%) either way. Those are all in Si, SiGe, SiC or SiO₂, and no other material's, passivant's or step's energy was checked. r²SCAN's anharmonic X–H stretches were on average 2.6% from 12 measured ones, some of them on free surfaces. That failed our check, as it did no better between like cases than predicting no change. Against 10 measured levels of dangling bonds at Si and SiC under SiO₂, HSE06 was 0.58 eV off on average (28% of the gap). That failed our check, as it did no better between like cases than predicting no change. On Si its +1/0 levels were on average 0.31 eV too low (28%), and its 0/−1 levels 0.13 eV too high (12%). On SiC those of a C adatom over a second-layer C, which may not be the measured centre, were 2.01 eV too high (62%). On the hollow site, which was tried afterwards, its +1/0 level was 0.43 eV too low (13%), and its 0/−1 level 0.92 eV too high (28%). Against 46 measured levels of main-group defects in bulk crystals, placed in the middle of such stacks' channels, HSE06 gave a value for 43, and was 0.13 eV off on average (7% of the gap). That missed our marks, but beat predicting no change between like cases. Against 24 measured levels of transition metals placed likewise, HSE06 was 0.18 eV off on average (13% of the gap). That passed our check. Against 9 measured levels in insulators, which are less surely assigned, HSE06 gave a value for 7, and was 0.54 eV off on average (8% of the insulator's calculated gap), mostly too low. That missed our marks, but beat predicting no change between like cases. Against 36 measured valence offsets at insulators, HSE06 was 0.73 eV off on average (36% of their size), mostly too low. That missed our marks, but beat predicting no change between like cases. HSE06's isotropic hyperfine couplings were a median of 22% from 9 measured ones. That missed our marks, but beat predicting no change between like cases. A 4×4 k-mesh moved r²SCAN's formation energies of seven defects by up to 0.03 eV (about 1%) in a stack on Si that is 12 Å wide, and a Si vacancy's by 0.18 eV (about 5%) in one of 11 Å. The search for forms had one round unless the method says two, and it can miss a lower one, above all in a glass. After one round, a harder search put some charge over 0.1 eV lower in r²SCAN in 18 of 70 random defects, by 0.55 eV on average (19% of those formation energies) and up to 1.3. After two, a third round did so in 8 of 50 others, by 0.47 eV on average (23% of those formation energies) and up to 1.0. A state with fewer than two unpaired electrons had our DFT code's light search for lower electronic states, and its standard one lowered none of 180 such states. In 139 defects, VASP's r²SCAN levels on the same structures differed by 0.02 eV on average (0.8% of the first layer's HSE06 gap). In 73 cases drawn at random, a wider search from another seed found a passivated form over 0.1 eV lower in r²SCAN for 21, by up to 3.44 eV (74% of its binding energy). In 69 cases, VASP's r²SCAN binding energy on the same structures differed by 0.03 eV on average (0.5%).", "notes": ["Bare: The defect may have further levels in its own layer's wider gap, since a charge whose orbital lies in the bands of 4H-SiC can't be kept on it here.", "With the passivant: Other charges were tried only in r²SCAN, which gave none that HSE06 took up. This cell can't show a shallow level.", "With the passivant: The defect may have further levels in its own layer's wider gap, since a charge whose orbital lies in the bands of 4H-SiC can't be kept on it here."], "conventions": "Edges, levels and orbitals count from each functional's own valence edge of 4H-SiC, where that layer comes nearest to the bare defect. A built-in field makes that edge vary with depth, which moves any energy that changes the charge. A binding energy is what it takes to remove the passivant, and a reaction energy is negative where passivation gives energy off. An energy at an edge or at mid-gap has the Fermi level there in 4H-SiC, and each defect in its lowest held charge. Atoms keep their numbers in the clean stack, added ones follow those, and z runs across the layers. Each near atom is at its periodic image nearest the defect, so a bond may cross the cell's edge. An IAO charge is an atom's charge in our DFT code's intrinsic atomic orbitals.", "band_edges_eV": {"HSE06": {"4H-SiC": {"valence": 0.0, "conduction": 3.13}, "amorphous SiO₂": {"valence": -2.55, "conduction": 4.92}}, "HISS": {"4H-SiC": {"valence": 0.0, "conduction": 3.67}, "amorphous SiO₂": {"valence": -2.93, "conduction": 5.61}}, "TASK": {"4H-SiC": {"valence": 0.0, "conduction": 2.96}, "amorphous SiO₂": {"valence": -2.39, "conduction": 6.11}}, "r²SCAN": {"4H-SiC": {"valence": 0.0, "conduction": 2.6}, "amorphous SiO₂": {"valence": -2.12, "conduction": 4.25}}, "G₀W₀ from HSE06, in the bulk crystal, on HSE06's scale, with no like correction to the defect's levels": {"known_error": "G₀W₀'s edges aren't shown to be better than the hybrids'. It has no vertex terms or vibrations, its gap of Si is 1.41 eV, or 26% over the 1.12 measured at room temperature, and a start from r²SCAN made seven crystals' gaps 6 to 15% narrower.", "4H-SiC": {"valence": -0.68, "conduction": 3.01}}}, "binding_energy_eV": {"against a free H atom and a free Cl atom": {"with both in charge 0": {"HSE06": 5.92, "HISS": 6.15, "r²SCAN": 6.31}, "at the valence edge": {"HSE06": 5.43, "HISS": 5.0, "r²SCAN": 6.31}, "at mid-gap": {"HSE06": 5.92, "HISS": 6.15, "r²SCAN": 6.31}, "at the conduction edge": {"HSE06": 5.92, "HISS": 6.15, "r²SCAN": 6.31}}}, "reaction_energy_at_mid-gap_eV": {"exchanging atoms with H₂ molecules and Cl₂ molecules": {"HSE06": -2.35, "HISS": -2.68, "r²SCAN": -2.68}, "from HCl": {"HSE06": -1.37, "HISS": -1.66, "r²SCAN": -1.71}}, "effect on the gap of 4H-SiC": {"bare, it has a deep level in the gap; with the passivant, it is neutral across the gap": ["HSE06", "HISS"], "bare, it is neutral across the gap; with the passivant, it is neutral across the gap": ["r²SCAN"]}, "lowest_held_charges_as_the_Fermi_level_rises_through_that_gap": {"bare": {"HSE06": ["+2", "0"], "HISS": ["+2", "0"], "TASK": ["0"], "r²SCAN": ["0"]}, "passivated": {"HSE06": ["0"], "HISS": ["0"], "r²SCAN": ["0"]}}, "charge_transition_levels_eV": {"bare": {"+2/+1, which are never the lowest together in HSE06": {"HSE06": 0.46, "HISS": 0.8, "TASK": -0.06, "r²SCAN": 0.01}, "+2/0": {"HSE06": 0.25, "HISS": 0.57, "TASK": -0.24, "r²SCAN": -0.13}, "+1/0, which are never the lowest together in HSE06": {"HSE06": 0.03, "HISS": 0.34, "TASK": -0.41, "r²SCAN": -0.26}}, "passivated": "No deep level was found."}, "agreement_of_the_functionals": {"spread_of_the_binding_energy_at_mid-gap": "0.39 eV, or 7% of HSE06's binding energy", "all_give_the_reaction_with_the_elements_one_sign": true, "all_give_one_effect_on_the_gap": false}, "bare_at_mid-gap_in_HSE06": [{"charge": "0", "net_spin_moment_mu_B": 0, "atoms": [{"atom": "Si199", "bonds_angstrom": {"O266": 1.612, "O251": 1.662, "N188": 1.749, "Si175": 2.449}, "bond_angles_degrees": [94.5, 98.9, 103.6, 109.7, 111.4, 136.8], "iao_charge": 1.33, "iao_charge_in_the_clean_stack": 1.74}, {"atom": "Si175", "bonds_angstrom": {"C159": 1.891, "C160": 1.903, "C157": 1.904, "Si199": 2.449}, "bond_angles_degrees": [92.0, 95.1, 103.2, 108.6, 112.3, 144.2], "iao_charge": 0.7, "iao_charge_in_the_clean_stack": 1.27}], "distances_across_the_defect_angstrom": {"Si199–Si175": 2.45}, "new_bonds_angstrom": {"Si175–Si199": 2.45}, "largest_move_of_a_host_atom_angstrom": {"within 5 Å": 0.31, "beyond": 0.21}, "included_correction_for_periodic_images_eV": 0.0}], "passivated_in_HSE06": [{"charge": "0", "net_spin_moment_mu_B": 0, "atoms": [{"atom": "H284", "bonds_angstrom": {"Si199": 1.461}, "iao_charge": -0.17}, {"atom": "Cl285", "bonds_angstrom": {"Si175": 2.058}, "iao_charge": -0.26}, {"atom": "Si199", "bonds_angstrom": {"H284": 1.461, "O266": 1.616, "O251": 1.653, "N188": 1.722}, "bond_angles_degrees": [104.0, 106.7, 107.9, 112.1, 112.6, 113.6], "iao_charge": 1.45, "iao_charge_in_the_clean_stack": 1.74}, {"atom": "Si175", "bonds_angstrom": {"C160": 1.852, "C159": 1.865, "C157": 1.891, "Cl285": 2.058}, "bond_angles_degrees": [102.4, 106.6, 108.4, 111.6, 112.5, 114.7], "iao_charge": 1.07, "iao_charge_in_the_clean_stack": 1.27}], "distances_across_the_defect_angstrom": {"Si199–Si175": 3.88}, "new_bonds_angstrom": {"Si175–Cl285": 2.06, "Si199–H284": 1.46}, "largest_move_of_a_host_atom_angstrom": {"within 5 Å": 1.21, "beyond": 0.1}, "included_correction_for_periodic_images_eV": 0.0, "near_atoms_angstrom": {"Si199": [-0.54, -1.38, 0.34], "Cl285": [0.51, 1.57, -0.23], "O266": [-0.37, -0.4, 1.61], "O251": [0.81, -1.48, -0.61], "N188": [-1.88, -0.73, -0.52], "Si175": [0.31, 1.37, -2.27], "Si180": [1.09, -1.57, -2.23], "H284": [-0.79, -2.73, 0.84], "C159": [1.6, 0.15, -2.82], "C157": [-1.42, 0.86, -2.84], "Si201": [-0.52, -0.72, 3.17], "N187": [-2.73, 2.05, -0.44], "O273": [2.07, -2.42, 1.64], "H183": [-0.98, -3.9, -0.79], "O272": [-1.68, -1.84, 3.35], "C160": [0.79, 3.05, -2.88], "H182": [3.71, 2.27, 0.07], "O232": [-0.18, 4.49, -0.68], "Si214": [-2.18, -3.36, 3.66], "O263": [-1.73, -4.49, 2.59], "O226": [0.51, -5.34, 1.55]}}], "hydrogen's_vibrations_in_r²SCAN": {"charge": "0", "stretches_with_only_that_bond's_atoms_moving_per_cm": [{"bond": "Si199–H284", "length_angstrom": 1.461, "with_H": {"harmonic": 2342, "anharmonic_fundamental": 2282}, "with_D": {"harmonic": 1685, "anharmonic_fundamental": 1654}}]}, "higher_forms_with_the_passivant": {"charge 0": {"r²SCAN": [{"eV_higher": 0.91, "net_spin_moment_mu_B": 0, "new_bonds_angstrom": {"Si175–H284": 1.48, "Si199–Cl285": 2.0}}]}}, "charges_tried_and_not_held_with_the_passivant": {"r²SCAN": {"+2": "a hole lay in the stack's own filled states, wholly or in part", "+1": "a hole lay in the stack's own filled states, wholly or in part"}}, "run_times": ["r²SCAN relaxation in our DFT code, 14 runs (282 to 283 atoms): 42 to 236 s each on 16 vCPUs (AMD EPYC).", "search of the defect's forms with the learned potential PET-MAD, 4 runs (282 to 284 atoms): 278 to 750 s each on 16 vCPUs (AMD EPYC, Intel Xeon).", "r²SCAN single point with a search for lower states in our DFT code, 4 runs (282 to 283 atoms): 93 to 158 s each on 16 vCPUs (AMD EPYC).", "r²SCAN rough single points on the proposed forms in our DFT code, 6 runs (282 to 284 atoms): 53 to 120 s each on 16 vCPUs (AMD EPYC, AMD EPYC 9755, Intel Xeon 6975P-C).", "relaxations with a learned potential, and not DFT, 8 runs (282 to 284 atoms): 7 to 16 s each on one shared H100.", "HSE06 relaxation in our DFT code, 4 runs (282 to 283 atoms): 179 to 448 s each on 16 vCPUs (AMD EPYC).", "HSE06 single point with a search for lower states in our DFT code, 2 runs (283 to 284 atoms): 33 to 34 s each on one H100.", "HSE06 single point with a search for lower states in our DFT code, 3 runs (282 atoms): 439 to 588 s each on 32 vCPUs (AMD EPYC).", "HISS single point with a search for lower states in our DFT code, 4 runs (282 to 283 atoms): 47 to 61 s each on one H200.", "TASK single point with a search for lower states in our DFT code, 4 runs (282 to 283 atoms): 86 to 138 s each on 16 vCPUs (AMD EPYC).", "r²SCAN relaxation in our DFT code, 8 runs (284 atoms): 11 to 23 s each on one H100.", "r²SCAN single point with a search for lower states in our DFT code (284 atoms): 14 s on one H100.", "HSE06 relaxation in our DFT code (284 atoms): 15 s on one H100.", "HISS single point with a search for lower states in our DFT code (284 atoms): 53 s on one H100.", "r²SCAN displacements of hydrogen in our DFT code (284 atoms): 277 s on 16 vCPUs (AMD EPYC 9755)."]}